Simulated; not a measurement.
{"formula": "ZnNiP2O7", "space_group": "P-1", "property": "effective masses", "method": {"name": "r²SCAN+U without spin–orbit coupling or phonons, as the bare bands' conductivity masses, averaged over each edge's carriers at 300 K", "program": "The DFT code and BoltzTraP2 26.3.1"}, "notes": ["A carrier's mass is the harmonic mean over directions.", "The distance to the next band is the least at one k-point, among the states within 0.1 eV of the edge.", "The moments are held in their order, which a real crystal may have lost at 300 K. Another order, even of nearly the same energy, can halve or double a heavy mass.", "Values are capped at 50 mₑ. A heavier mass is only rough, and the interpolation's noise can make it far too light.", "These masses can depend strongly on the U, and with the same U two codes differed by a quarter in one of our tests. Real carriers in such a crystal may hop as small polarons, which are left out.", "The remaining notes are on the crystal's structure and ground state.", "In our tests on oxides of divalent Mn or Ni, the gap in r²SCAN with a U was mostly too narrow, by up to 1.8 eV.", "r²SCAN+U can choose the wrong magnetic order, or give one to a crystal that really has none."], "caution": "Some of these results are doubtful; see the notes after them.", "structure": {"cell": {"a": 5.489, "b": 6.316, "c": 7.317, "alpha": 82.45, "beta": 87.28, "gamma": 71.86}, "sites": [["Zn", "2i", 0.1785, 0.3452, 0.3424], ["Ni", "2i", 0.2354, 0.8379, 0.8037], ["P", "2i", 0.2699, 0.8046, 0.3901], ["P", "2i", 0.3083, 0.3134, 0.9058], ["O", "2i", 0.1098, 0.0463, 0.3272], ["O", "2i", 0.1099, 0.6457, 0.4289], ["O", "2i", 0.1395, 0.5494, 0.8334], ["O", "2i", 0.1902, 0.1324, 0.889], ["O", "2i", 0.4058, 0.3082, 0.0993], ["O", "2i", 0.4383, 0.7225, 0.2179], ["O", "2i", 0.438, 0.7923, 0.5545]], "relaxed_in": "r²SCAN+U (U = 2.4 eV on Ni)", "starting_structure": "a calculated one from the Materials Project"}, "values": {"electron_mass_mₑ": "over 50", "electron_masses_by_direction_mₑ": {"at 3° from [1−11]": 38, "at 25° from [11−1]": "over 50", "at 17° from [011]": "over 50"}, "electron_density_of_states_mass_mₑ": 19, "effective_density_of_conduction_states_at_300_K_per_cm3": 2.2e+21, "distance_to_the_next_conduction_band_of_its_spin_eV": 0.0, "hole_mass_mₑ": 6.1, "hole_masses_by_direction_mₑ": {"at 25° from [1−11]": 2.7, "at 3° from [11−1]": 9.0, "at 17° from [011]": "over 50"}, "hole_density_of_states_mass_mₑ": 6.7, "effective_density_of_valence_states_at_300_K_per_cm3": 4.4e+20, "distance_to_the_next_valence_band_of_its_spin_eV": 0.01}, "ground_state": {"method": "r²SCAN+U", "program": "dft", "energy_above_hull_meV_per_atom": 16, "magnetic_order": "antiferromagnetic"}, "notes_on_the_results": {"notes": ["Electrons: 37.8 mₑ at 3° from [1−11], 85 at 25° from [11−1] and 610 at 17° from [011], with a harmonic mean of 75. Their density-of-states mass, with all bands and valleys, is 19.4 mₑ. At the edge's own wavevector, the next band of its spin lies 0.06 eV higher. Among the states within 0.1 eV of the edge, that vertical distance falls to zero.", "Holes: 2.72 mₑ at 25° from [1−11], 8.96 at 3° from [11−1] and 94 at 17° from [011], with a harmonic mean of 6.12. Their density-of-states mass, with all bands and valleys, is 6.74 mₑ. At the edge's own wavevector, the next band of its spin lies 0.19 eV lower. Among the states within 0.1 eV of the edge, that vertical distance falls to about 0.01 eV.", "The magnetic cell is twice as large as the crystal's primitive cell. That folds the bands, so the next band can be the same one, brought from another wavevector.", "The remaining notes are on the crystal's structure and ground state.", "The crystal lies 16 meV per atom above another structure of this formula, one from the Materials Project in space group P2_1/c."], "on_the_method": {"known_error": "We have no test on magnets or on bands as narrow as its electrons' and holes', whose masses depend strongly on the functional and the U, and whose real carriers often hop as small polarons."}}, "run_times": {"this_property": ["r²SCAN+U single point with band energies, 8 runs (44 atoms, 90 k-points, spin-polarised): from 86 s (bands at 68 k-points) to 3.0 min (bands at 160 k-points) on 16 vCPUs (AMD EPYC), summing to 18 min.", "BoltzTraP2, band interpolation and Boltzmann transport (44 atoms, 18 bands, 414 irreducible k-points): 9 s on 4 vCPUs (AMD EPYC).", "Together these used 4.7 vCPU-hours."]}}